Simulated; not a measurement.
{"formula": "Ca3GaSi3", "space_group": "Imm2", "property": "optical response and colour of a metal", "method": {"name": "r²SCAN", "program": "dft", "known_error": "In our tests on 21 metals, its reflectance near 633 nm missed the measured one by 4 percentage points in the median, but by 19 to 28 in copper, TiN and AuAl₂, and in an earlier test by 38 in VN."}, "notes": ["The spectrum is that of independent particles, without local fields or spin–orbit coupling. The free electrons' damping isn't calculated, but taken as 0.1 eV. The transitions between bands are smeared by 0.1 eV, and their lifetimes, which would smooth peaks and dips, are left out.", "A reflectance is a flat surface's at normal incidence, and the colour is that of its mirror reflection in daylight. They and ε are means over polarisations. The film is free-standing and has that mean ε, and the sunlight is AM1.5G. The sphere is far smaller than the wavelength, and a value for a range is a mean over photon energy. The dip is the lowest clear local minimum from 390 to 750 nm, and its place is only rough.", "The lowest plasmon is taken as the first energy at which ε₁ rises through zero with an ε₂ under 2, or under 5 if that zero is sharp. The strongest peak of energy loss can lie far higher. Over 8 eV ε₁ often grazes zero, so the plasmon can be many eV wide, and another zero could have counted. Its energy hasn't been tested against measurement."], "values": {"unscreened_plasma_energy_of_free_electrons_eV": 2.93, "least_unscreened_plasma_energy_over_polarisations_eV": 1.65, "polarisation_of_plasmon_and_onset": "along a", "lowest_plasmon_eV": 13.3, "interband_onset_eV": null, "reflectance_percent": {"450 nm": 43, "550 nm": 36, "633 nm": 30, "650 nm": 29}, "permittivity_at_633_nm": {"ε1": 7.7, "ε2": 6.8}, "dip_in_reflectance": {"wavelength_nm": 670, "reflectance_percent": 29}, "interband_ε2": {"0.5 eV": 18, "0.75 eV": 19, "1 eV": 19, "1.25 eV": 14, "1.5 eV": 9.5, "2 eV": 7.0, "3 eV": 15, "5 eV": 7.6}, "colour_CIELAB": {"L*": 66, "a*": -3, "b*": -8, "C*": 9}, "sunlight_absorbed_by_an_opaque_piece_percent": 58, "daylight_through_a_10_nm_film_percent": 40, "width_of_hyperbolic_range_eV": 0.3, "absorption_of_a_small_sphere_in_water_um2_per_um3": {"400 to 700 nm": 10, "700 to 1350 nm": 9.8}, "mean_interband_ε2_from_800_to_2500_nm": 16}, "structure": {"cell": {"a": 3.975, "b": 4.49, "c": 17.943}, "sites": [["Ca", "2a", 0, 0, 0], ["Ca", "2a", 0, 0, 0.3681], ["Ca", "2b", 0, 0.5, 0.6802], ["Ga", "2b", 0, 0.5, 0.2499], ["Si", "2a", 0, 0, 0.5405], ["Si", "2a", 0, 0, 0.8259], ["Si", "2b", 0, 0.5, 0.1161]], "relaxed_in": "r²SCAN", "starting_structure": "a calculated one from the Alexandria database"}, "ground_state": {"method": "r²SCAN", "program": "dft", "energy_above_hull_meV_per_atom": 15, "magnetic_order": "none"}, "notes_on_the_results": {"notes": ["The free electrons' plasma energy is 2.93 eV (4.0 along a, 2.7 along b and 1.6 along c). The plasmon is given for light polarised along a, where the crystal conducts best. That polarisation's ε₁ first rises through zero at 1.25 eV, but with an ε₂ of 8.2 that is too damped to count as a plasmon. The lowest zero that is sharp, or has little loss, is the plasmon at 13.30 eV.", "Up to 8 eV, the mean ε₂ of the transitions between bands has local peaks of 19 at 0.8 eV and 15 at 3.1 eV. For light polarised along a, the ε₂ of the transitions between bands is already over 1 at 0.3 eV, the lowest energy that is looked at, so no onset is given. A clear window, in which it stays under 1 just above the plasmon, is looked for only where the plasmon lies under 5 eV.", "At 633 nm, by axis, ε is 11 + 9.4i along a, 6.0 + 4.2i along b and 6.4 + 6.9i along c. Depending on the polarisation, it reflects 37% along a, 23% along b and 30% along c, a contrast of 13 points by the unrounded values.", "Between 0.5 and 5 eV, a small sphere of it in water absorbs with its most prominent peak at 1.32 eV, where its cross-section for each volume is 13 μm² per μm³ and ε is −1.5 + 6.0i for the polarisation that absorbs most. By 5 eV that cross-section has risen further, to 66. The sphere's plasmon needs ε₁ near −3.5 and a small ε₂.", "From 0.31 eV to 0.61 eV the crystal is hyperbolic: ε₁ is negative for one polarisation and positive for another, and in both larger in size than ε₂. The loss matters least at 0.50 eV, where ε is −49 + 30i along a, −9.9 + 24i along b and 34 + 21i along c. Its lower end is set by the positive ε₁, and just beyond it ε is 13 + 14i along c. Its upper end is set by the positive ε₁, and just beyond it ε is 30 + 31i along c."]}, "run_times": {"this_property": ["r²SCAN single point with independent-particle optics (7 atoms, 384 k-points, 192-point k-mesh for the optics, 90 bands, k·p interpolation between the k-points): 73 s on 4 vCPUs (AMD EPYC)."]}}